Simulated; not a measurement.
{"formula": "TlRuH2Cl8", "space_group": "P-1", "property": "effective masses", "method": {"name": "r²SCAN+rVV10 without spin–orbit coupling or phonons, as the bare bands' conductivity masses, averaged over each edge's carriers at 300 K", "program": "The DFT code and BoltzTraP2 26.3.1"}, "notes": ["A carrier's mass is the harmonic mean over directions.", "The distance to the next band is the least at one k-point, among the states within 0.1 eV of the edge.", "Spin–orbit coupling on its heavy atoms can change the masses markedly.", "The moments are held in their order, which a real crystal may have lost at 300 K. Another order, even of nearly the same energy, can halve or double a heavy mass.", "Values are capped at 50 mₑ. A heavier mass is only rough, and the interpolation's noise can make it far too light.", "The remaining notes are on the crystal's structure and ground state.", "Without a U, the gap in r²SCAN+rVV10 of a compound with moments on an open d shell can be several times too narrow.", "The magnetic orders were compared without spin–orbit coupling, which is strong on Ru, and can change which is lowest.", "r²SCAN+rVV10 can choose the wrong magnetic order, or give one to a crystal that really has none."], "caution": "Some of these results are doubtful; see the notes after them.", "values": {"electron_mass_mₑ": 14, "electron_masses_by_direction_mₑ": {"at 21° from [1−10]": 8.3, "at 19° from [110]": 14, "along c": "over 50"}, "electron_density_of_states_mass_mₑ": 8.5, "effective_density_of_conduction_states_at_300_K_per_cm3": 6.2e+20, "distance_to_the_next_conduction_band_of_its_spin_eV": 0.33, "hole_mass_mₑ": 30, "hole_masses_by_direction_mₑ": {"at 7° from [110]": 21, "at 18° from [1−11]": 24, "at 14° from [1−1−1]": "over 50"}, "hole_density_of_states_mass_mₑ": 15, "effective_density_of_valence_states_at_300_K_per_cm3": 1.4e+21, "distance_to_the_next_valence_band_of_its_spin_eV": 0.34}, "structure": {"cell": {"a": 5.954, "b": 6.263, "c": 7.353, "alpha": 88.01, "beta": 88.27, "gamma": 84.94}, "sites": [["Tl", "1a", 0, 0, 0], ["Ru", "1b", 0, 0, 0.5], ["H", "2i", 0.2561, 0.3168, 0.2223], ["Cl", "2i", 0.2183, 0.817, 0.274], ["Cl", "2i", 0.2355, 0.8426, 0.727], ["Cl", "2i", 0.2277, 0.2857, 0.4683], ["Cl", "2i", 0.2764, 0.332, 0.0319]], "relaxed_in": "r²SCAN+rVV10", "starting_structure": "a calculated one from the Alexandria database"}, "ground_state": {"method": "r²SCAN+rVV10", "program": "dft", "energy_above_hull_meV_per_atom": 17, "magnetic_order": "antiferromagnetic"}, "notes_on_the_results": {"notes": ["Electrons: 8.32 mₑ at 21° from [1−10], 13.8 at 19° from [110] and 52 along c, with a harmonic mean of 14.2. Their density-of-states mass, with all bands and valleys, is 8.47 mₑ. At the edge's own wavevector, the next band of its spin lies 0.61 eV higher. Among the states within 0.1 eV of the edge, that vertical distance falls to about 0.33 eV.", "Holes: 21.1 mₑ at 7° from [110], 24.4 at 18° from [1−11] and 76 at 14° from [1−1−1], with a harmonic mean of 29.5. Their density-of-states mass, with all bands and valleys, is 14.8 mₑ. At the edge's own wavevector, the next band of its spin lies 0.47 eV lower. Among the states within 0.1 eV of the edge, that vertical distance falls to about 0.34 eV.", "HSE06 puts a band edge in another valley, so the masses may differ from these.", "The gap of these bands, 0.66 eV, is well under HSE06's, 2.03, so their edges may be other states than the real ones, or have other shapes.", "The magnetic cell is twice as large as the crystal's primitive cell. That folds the bands, so the next band can be the same one, brought from another wavevector."], "on_the_method": {"known_error": "We have no test on magnets or on bands as narrow as its electrons' and holes', whose masses depend strongly on the functional, and whose real carriers often hop as small polarons."}}, "run_times": {"this_property": ["r²SCAN+rVV10 single point with band energies, 5 runs (24 atoms, 72 k-points, spin-polarised): from 38 s (bands at 2 k-points) to 3.2 min (bands at 320 k-points) on 16 vCPUs (Intel Xeon), summing to 9.2 min.", "BoltzTraP2, band interpolation and Boltzmann transport (24 atoms, 10 bands, 195 irreducible k-points): 3 s on 4 vCPUs (Intel Xeon).", "Together these used 2.4 vCPU-hours."]}}